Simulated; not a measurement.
{"formula": "La12YAl3", "space_group": "P4/mmm", "property": "electric field gradients and quadrupole couplings", "method": {"name": "r²SCAN", "program": "dft", "known_error": "In our tests on 74 crystals, 83 quadrupole couplings of various elements lay typically 10% from the measured ones, and within 25% four times in five, though small ones can be far off."}, "notes": ["The gradients are for atoms at rest. Vzz is the tensor's principal value of largest size. A coupling is the size of eQVzz/h, for the isotope's tabulated quadrupole moment Q (Stone, IAEA, INDC(NDS)-0833, 2021). A site's number counts its element's sites in the structure's order."], "caution": "Some of these results are doubtful; see the notes after them.", "structure": {"cell": {"a": 5.021, "c": 20.517}, "sites": [["La", "1a", 0, 0, 0], ["La", "1b", 0, 0, 0.5], ["La", "2g", 0, 0, 0.2583], ["La", "4i", 0, 0.5, 0.136], ["La", "4i", 0, 0.5, 0.3786], ["Y", "1c", 0.5, 0.5, 0], ["Al", "1d", 0.5, 0.5, 0.5], ["Al", "2h", 0.5, 0.5, 0.2578]], "relaxed_in": "r²SCAN", "starting_structure": "a calculated one from the Alexandria database"}, "values": {"sites": {"La1": {"Vzz_1e21_V_per_m2": 1.41, "asymmetry": 0.0, "isotope": "139La", "quadrupole_coupling_size_MHz": 7.01, "highest_NQR_line_MHz": 1.5}, "La2": {"Vzz_1e21_V_per_m2": 15.0, "asymmetry": 0.0, "isotope": "139La", "quadrupole_coupling_size_MHz": 74.5, "highest_NQR_line_MHz": 16.0}, "La3": {"Vzz_1e21_V_per_m2": 16.3, "asymmetry": 0.0, "isotope": "139La", "quadrupole_coupling_size_MHz": 81.0, "highest_NQR_line_MHz": 17.3}, "La4": {"Vzz_1e21_V_per_m2": 10.9, "asymmetry": 0.51, "isotope": "139La", "quadrupole_coupling_size_MHz": 54.2, "highest_NQR_line_MHz": 11.3}, "La5": {"Vzz_1e21_V_per_m2": 16.7, "asymmetry": 0.11, "isotope": "139La", "quadrupole_coupling_size_MHz": 83.2, "highest_NQR_line_MHz": 17.8}, "Y": {"Vzz_1e21_V_per_m2": -4.35, "asymmetry": 0.0}, "Al1": {"Vzz_1e21_V_per_m2": -0.21, "asymmetry": 0.0, "Vzz_axis": "along c", "isotope": "27Al", "quadrupole_coupling_size_MHz": 0.752, "highest_NQR_line_MHz": 0.226}, "Al2": {"Vzz_1e21_V_per_m2": 0.24, "asymmetry": 0.0, "Vzz_axis": "along c", "isotope": "27Al", "quadrupole_coupling_size_MHz": 0.862, "highest_NQR_line_MHz": 0.259}}}, "ground_state": {"method": "r²SCAN", "program": "dft", "energy_above_hull_meV_per_atom": 50, "magnetic_order": "none"}, "notes_on_the_results": {"notes": ["At Al1, a coarser mesh of k-points changes the gradient by 10%.", "By Löwdin's projections, Al1's p orbital along the axis of Vzz holds 0.77 electrons, and the two across it 0.76 each on average; Al2's p orbital along the axis of Vzz holds 0.73 electrons, and the two across it 0.76 each on average. These counts move charge from anions to cations, so they compare only between sites with like neighbours, and to about 0.03 electron. In our tests an imbalance of under 0.2 electron followed the gradient poorly.", "At La1, La2, La3, La4, La5 and Y, a coarser mesh of k-points may change the gradient by up to a quarter, or by 0.04 × 10²¹ V/m² where it is small."]}, "run_times": {"this_property": ["r²SCAN single point with electric field gradients, 2 runs (16 atoms): 12 s (196 k-points) and 30 s (392 k-points) on 16 vCPUs (AMD EPYC).", "r²SCAN single point (16 atoms, 196 k-points): 22 s on 16 vCPUs (AMD EPYC).", "Together these used 17 vCPU-minutes."]}}